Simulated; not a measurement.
{"formula": "Ac2SnO2", "space_group": "I4/mmm", "property": "Mössbauer parameters", "of": {"nucleus": "119Sn"}, "method": {"name": "r²SCAN+rVV10", "program": "dft", "known_error": "In our tests its isomer shifts missed 27 measured ones by 0.12 mm/s on average, and its splittings were typically a quarter off, and too large for tin(II)."}, "notes": ["The parameters are for atoms at rest. Velocities are for the γ ray of 23.87 keV. The splitting has the sign of eQVzz, for the excited level's tabulated quadrupole moment Q of −132 mb (Stone, IAEA, INDC(NDS)-0833, 2021).", "The hyperfine field rests on the calculated magnetic order, leaves out its orbital and dipolar parts, and isn't given as a value. At Sb in Pd₂MnSb it was 15% too large (Phys. Rev. C 13, OSTI 7362589).", "The isomer shift is against CaSnO₃ or SnO₂, from the density at the nucleus by a straight line that is fitted to the measured shifts of 27 sites. How well it ranks similar crystals hasn't been tested.", "Spin–orbit coupling is left out, which can move the gradients at and beside Sn. In our tests it moved some heavy elements' by next to nothing, and Bi's in Bi₂Se₃ by over half.", "The gradients are those of the magnetic state, whose order, uneven filling of the orbitals or slight distortion can give a site a gradient or an asymmetry that the structure's symmetry forbids.", "The remaining notes are on the crystal's structure and ground state.", "The ground state's two gaps alone don't show whether spin–orbit coupling has inverted the bands.", "r²SCAN+rVV10 can choose the wrong magnetic order, or give one to a crystal that really has none."], "caution": "The crystal's structure or ground state is in some doubt; see the notes after the results.", "values": {"sites": {"Sn": {"isomer_shift_mm_per_s": 2.31, "quadrupole_splitting_mm_per_s": 3.77, "Vzz_1e21_V_per_m2": -45.4, "asymmetry": 0.0, "Vzz_axis": "along c", "contact_hyperfine_field_T": null}}}, "structure": {"cell": {"a": 4.123, "c": 15.258}, "sites": [["Ac", "4e", 0, 0, 0.3359], ["Sn", "2a", 0, 0, 0], ["O", "4d", 0, 0.5, 0.25]], "relaxed_in": "r²SCAN+rVV10", "starting_structure": "a calculated one from the Alexandria database"}, "ground_state": {"method": "r²SCAN+rVV10", "program": "dft", "energy_above_hull_meV_per_atom": 0, "magnetic_order": "antiferromagnetic"}, "notes_on_the_results": {"notes": ["At Sn the calculation gives a contact hyperfine field of size 58.8 T.", "By Löwdin's projections, Sn's valence shell holds 1.52 s and 2.81 p electrons, of which the p orbital along the axis of Vzz holds 1.29 electrons, and the two across it 0.76 each on average. These counts move charge from anions to cations, so they compare only between sites with like neighbours, and to about 0.03 electron. In our tests such counts followed large changes of a gradient, but not always those of about 10%. In a few test crystals an s electron was worth about +3.6 mm/s of shift, and a p electron −0.4.", "The remaining notes are on the crystal's structure and ground state.", "In r²SCAN+rVV10, a gap as narrow as this crystal's is often half the real one, or less."]}, "run_times": {"this_property": ["r²SCAN+rVV10 single point with electric field gradients (10 atoms, 160 k-points, spin-polarised): 35 s on 16 vCPUs (Intel Xeon).", "r²SCAN+rVV10 single point (10 atoms, 160 k-points, spin-polarised): 26 s on 16 vCPUs (Intel Xeon).", "Together these used 16 vCPU-minutes."]}}